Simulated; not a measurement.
{"formula": "Ti11O18", "space_group": "P1", "property": "band gap and magnetic moments under pressure", "method": {"name": "r²SCAN+U (U = 1.4 eV on Ti), from cells of slightly less and more volume with the shape and atoms relaxed, at 0 K", "program": "dft", "known_error": "In our tests of r²SCAN on nine mostly stiff crystals without moments, the gap's dE/d ln V was on average 1.0 eV from the measured one and its dE/dP 7 meV per GPa, though a soft crystal's error per GPa can be many times that, and those tests say nothing of a magnet's slopes."}, "notes": ["The remaining notes are on the crystal's structure and ground state.", "r²SCAN+U can choose the wrong magnetic order, or give one to a crystal that really has none.", "A U can give moments to a compound with one d electron that really has none, as it does the metal SrVO₃, and VO₂, whose ions really pair."], "structure": {"cell": {"a": 5.517, "b": 7.548, "c": 8.842, "alpha": 113.27, "beta": 105.03, "gamma": 95.82}, "sites": [["Ti", "1a", 0, 0, 0], ["Ti", "1a", 0.0047, 0.495, 0.9945], ["Ti", "1a", 0.2622, 0.8775, 0.3459], ["Ti", "1a", 0.2665, 0.3868, 0.3393], ["Ti", "1a", 0.3359, 0.3374, 0.6632], ["Ti", "1a", 0.5766, 0.1899, 0.9806], ["Ti", "1a", 0.5955, 0.7074, 0.9918], ["Ti", "1a", 0.654, 0.6597, 0.3271], ["Ti", "1a", 0.6619, 0.1631, 0.3334], ["Ti", "1a", 0.9321, 0.0252, 0.6683], ["Ti", "1a", 0.9451, 0.5526, 0.6601], ["O", "1a", 0.0182, 0.3095, 0.1169], ["O", "1a", 0.0377, 0.3427, 0.4573], ["O", "1a", 0.0189, 0.3374, 0.7664], ["O", "1a", 0.2058, 0.0485, 0.5471], ["O", "1a", 0.2424, 0.0625, 0.8825], ["O", "1a", 0.2582, 0.0588, 0.2395], ["O", "1a", 0.341, 0.6203, 0.7766], ["O", "1a", 0.336, 0.6525, 0.4097], ["O", "1a", 0.369, 0.6745, 0.1342], ["O", "1a", 0.5615, 0.3607, 0.2184], ["O", "1a", 0.5688, 0.3712, 0.5255], ["O", "1a", 0.5949, 0.3955, 0.905], ["O", "1a", 0.651, 0.9681, 0.4373], ["O", "1a", 0.6899, 1.0088, 0.1036], ["O", "1a", 0.7255, 0.0341, 0.8139], ["O", "1a", 0.8888, 0.7242, 0.5524], ["O", "1a", 0.9133, 0.7132, 0.9017], ["O", "1a", 0.9086, 0.7099, 0.2014]], "relaxed_in": "r²SCAN+U (U = 1.4 eV on Ti)", "starting_structure": "a calculated one from the Materials Project"}, "values": {"gap_slope_with_pressure_meV_per_GPa": -23.4, "gap_slope_with_log_volume_eV": 4.0, "least_direct_gap_slope_with_log_volume_eV": null, "log_moment_slope_with_log_volume": 0.78, "hydrostatic_bulk_modulus_GPa": 171}, "ground_state": {"method": "r²SCAN+U", "program": "dft", "energy_above_hull_meV_per_atom": 37, "band_gap_eV": 0.73, "magnetic_order": "ferrimagnetic"}, "notes_on_the_results": {"notes": ["With 2% less and more volume (steps of 0.02 in ln V), and the shape and atoms relaxed, in the same magnetic order, the pressure changes by +3.54 and −3.29 GPa, which is a bulk modulus of 171 GPa. Each 1% of volume changes a by 0.36%, b by 0.36% and c by 0.28%, and the angles too.", "The r²SCAN+U gap changes by −79 meV when squeezed and by +81 meV when stretched, so dE/d ln V is 4.00 eV and dE/dP is −23.4 meV per GPa.", "The least direct gap is given no slope, since the cell folds the bands of a smaller one.", "The integral of the spin density's size, which is 0.27 μB per atom, changes by −1.68% when squeezed and by +1.43% when stretched, so d ln m/d ln V is 0.78.", "The remaining notes are on the crystal's structure and ground state.", "Its opposed Ti moments are equal, as in an antiferromagnet, and it counts as ferrimagnetic only because no symmetry relates their sites."]}, "run_times": {"this_property": ["r²SCAN+U relaxation in a fixed cell, 9 runs (29 atoms, 140 k-points, spin-polarised): from 2.8 min (4 steps) to 7.9 min (8 steps) on 16 vCPUs (AMD EPYC), summing to 57 min.", "r²SCAN+U single point with band energies, 3 runs (29 atoms, 140 k-points, spin-polarised): from 1.8 min (bands at 67 k-points) to 2.1 min (bands at 68 k-points) on 16 vCPUs (AMD EPYC), summing to 5.8 min.", "Together these used 17 vCPU-hours."]}}